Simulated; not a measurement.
{"formula": "Sr3Zn7Al2", "space_group": "R-3m", "property": "optical response and colour of a metal", "method": {"name": "r²SCAN", "program": "dft", "known_error": "In our tests on 21 metals, its reflectance near 633 nm missed the measured one by 4 percentage points in the median, but by 19 to 28 in copper, TiN and AuAl₂, and in an earlier test by 38 in VN."}, "notes": ["The spectrum is that of independent particles, without local fields or spin–orbit coupling. The free electrons' damping isn't calculated, but taken as 0.1 eV. The transitions between bands are smeared by 0.1 eV, and their lifetimes, which would smooth peaks and dips, are left out.", "A reflectance is a flat surface's at normal incidence, and the colour is that of its mirror reflection in daylight. They and ε are means over polarisations. The film is free-standing and has that mean ε, and the sunlight is AM1.5G. The sphere is far smaller than the wavelength, and a value for a range is a mean over photon energy.", "The lowest plasmon is taken as the first energy at which ε₁ rises through zero with an ε₂ under 2, or under 5 if that zero is sharp. The strongest peak of energy loss can lie far higher. Over 8 eV ε₁ often grazes zero, so the plasmon can be many eV wide, and another zero could have counted. Its energy hasn't been tested against measurement."], "values": {"unscreened_plasma_energy_of_free_electrons_eV": 4.48, "least_unscreened_plasma_energy_over_polarisations_eV": 4.06, "polarisation_of_plasmon_and_onset": "across c", "lowest_plasmon_eV": 11.85, "interband_onset_eV": null, "reflectance_percent": {"450 nm": 64, "550 nm": 64, "633 nm": 69, "650 nm": 70}, "permittivity_at_633_nm": {"ε1": -13, "ε2": 17}, "interband_ε2": {"0.5 eV": 94, "0.75 eV": 64, "1 eV": 46, "1.25 eV": 39, "1.5 eV": 31, "2 eV": 16, "3 eV": 9.8, "5 eV": 4.1}, "plasmonic_quality_−ε1/ε2_at_633_nm": 0.76, "colour_CIELAB": {"L*": 85, "a*": 3, "b*": 2, "C*": 3}, "sunlight_absorbed_by_an_opaque_piece_percent": 30, "daylight_through_a_10_nm_film_percent": 26, "width_of_hyperbolic_range_eV": 0.0, "absorption_of_a_small_sphere_in_water_um2_per_um3": {"400 to 700 nm": 17, "700 to 1350 nm": 3.5}, "mean_interband_ε2_from_800_to_2500_nm": 52}, "structure": {"cell": {"a": 5.694, "c": 26.295}, "sites": [["Sr", "3a", 0, 0, 0], ["Sr", "6c", 0, 0, 0.1433], ["Zn", "3b", 0, 0, 0.5], ["Zn", "18h", 0.166, 0.834, 0.253], ["Al", "6c", 0, 0, 0.3341]], "relaxed_in": "r²SCAN", "starting_structure": "a calculated one from the Alexandria database"}, "ground_state": {"method": "r²SCAN", "program": "dft", "energy_above_hull_meV_per_atom": 83, "magnetic_order": "none"}, "notes_on_the_results": {"notes": ["The free electrons' plasma energy is 4.48 eV (4.7 across c and 4.1 along c). The plasmon is given for light polarised across c, where the crystal conducts best. With the transitions between bands, the lowest plasmon lies at 11.85 eV, where that polarisation's ε₁ rises through zero and ε₂, with the free electrons' part, is 0.47.", "For light polarised across c, the ε₂ of the transitions between bands is already over 1 at 0.3 eV, the lowest energy that is looked at, so no onset is given. A clear window, in which it stays under 1 just above the plasmon, is looked for only where the plasmon lies under 5 eV.", "At 633 nm, by axis, ε is −11 + 19i across c and −16 + 12i along c. Depending on the polarisation, it reflects 66% across c and 76% along c, a contrast of 10 points.", "The absorption of a small sphere of it in water has no strong, clear peak between 0.5 and 5 eV, but rises to 125 μm² per μm³ by 5 eV. The sphere's plasmon needs ε₁ near −3.5 and a small ε₂."]}, "run_times": {"this_property": ["r²SCAN single point with independent-particle optics (12 atoms, 256 k-points, 149 bands, k·p interpolation between the k-points): 1.9 min on 4 vCPUs (AMD EPYC)."]}}